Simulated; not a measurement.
{"formula": "CdZnSe2", "space_group": "P-4m2", "property": "infrared spectrum", "method": {"name": "r²SCAN+rVV10, from the harmonic vibrations at Γ and the Born charges, with the response to a field in r²SCAN", "program": "dft", "known_error": "In our tests of r²SCAN on 200 measured infrared and Raman lines of 41 crystals, half of the frequencies were within 1.6% and nine in ten within 7%, soft ones worst, but no intensity was compared with a measurement."}, "notes": ["By symmetry, the optical modes are A1, seen in Raman spectra alone; and 2B2 + 3E, seen in both Raman and infrared spectra.", "Only a few kinds of bond are examined in naming a mode's motion, so it may also stretch others.", "The lines are at their harmonic, transverse frequencies. Stability away from Γ wasn't calculated. Intensities are areas, averaged over directions and for a mole of the formula as it's written. A relative one has the largest as 100, and is null where symmetry forbids the line. Brackets give the direction of the field that is absorbed. Only the main shares of the kinetic energy are given.", "The remaining notes are on the crystal's structure and ground state.", "The gap in r²SCAN+rVV10 is typically 20 to 30% too narrow, by our tests."], "values": {"infrared_active_lines": 5, "strongest_line_cm-1": 179, "its_intensity_km_per_mol": 300, "total_intensity_km_per_mol": 666, "highest_polar_longitudinal_frequency_cm-1": 232, "lines": [{"frequency_cm-1": 52, "symmetry": "E (⊥ c)", "relative_intensity": 0, "raman_active": true, "kinetic_energy": "Cd 35%, Se 34%, Zn 32%"}, {"frequency_cm-1": 166, "symmetry": "B2 (∥ c)", "relative_intensity": 15, "raman_active": true, "kinetic_energy": "Cd 65%, Zn 20%, Se 16%", "motion": "stretches Cd–Se"}, {"frequency_cm-1": 179, "symmetry": "E (⊥ c)", "relative_intensity": 100, "raman_active": true, "kinetic_energy": "Se 62%, Cd 30%", "motion": "stretches Cd–Se"}, {"frequency_cm-1": 188, "symmetry": "A1", "relative_intensity": null, "raman_active": true, "kinetic_energy": "Se 100%"}, {"frequency_cm-1": 196, "symmetry": "B2 (∥ c)", "relative_intensity": 58, "raman_active": true, "kinetic_energy": "Zn 61%, Se 37%", "motion": "stretches Zn–Se"}, {"frequency_cm-1": 203, "symmetry": "E (⊥ c)", "relative_intensity": 49, "raman_active": true, "kinetic_energy": "Se 57%, Zn 41%", "motion": "stretches Zn–Se"}]}, "structure": {"cell": {"a": 4.125, "c": 5.939}, "sites": [["Cd", "1a", 0, 0, 0], ["Zn", "1c", 0.5, 0.5, 0.5], ["Se", "2g", 0, 0.5, 0.2739]], "relaxed_in": "r²SCAN+rVV10", "starting_structure": "a calculated one from the Materials Project"}, "ground_state": {"method": "r²SCAN+rVV10", "program": "dft", "energy_above_hull_meV_per_atom": 14, "magnetic_order": "none"}, "notes_on_the_results": {"notes": ["The Born charges, as means over directions and each element's atoms, are 2.20 for Cd, 2.09 for Zn and −2.15 for Se.", "The remaining notes are on the crystal's structure and ground state.", "Another structure of this formula, one built by analogy in space group I-42d, lies 10 meV per atom below the crystal."]}, "run_times": {"this_property": ["r²SCAN+rVV10 finite-difference Γ-point phonons with their ground state (4 atoms, 216 k-points): 16 s on 16 vCPUs (AMD EPYC).", "r²SCAN DFPT permittivity and Born charges with their ground state (4 atoms, 216 k-points, 1,000-point k-mesh for the density and further k-points of its own for the field's response): 58 s on 4 vCPUs (AMD EPYC).", "Together these used 8.1 vCPU-minutes."]}}